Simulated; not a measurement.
{"material": "amorphous SiO₂/largely crystalline HfO₂ with an oxide layer of 50% B and 50% Lu", "family": "dipole layers between amorphous silica and largely crystalline hafnia", "design": {"dopant": "B", "codopant": "Lu", "share": 50}, "added_cations_1e14_per_cm2": {"B": 3.63, "Lu": 3.63}, "method": "Learned potentials made this structure. NEP89 quenched the two films, and PET-MAD relaxed them, and then, with every mass set to 25 u, melted the middle of the stack at 5000 K, held it at 3200 K for 4.5 ps, cooled it to 1400 K in 9 ps and then to 100 K, and relaxed it. r²SCAN at 500 eV (PAW, Γ point, dipole correction) then relaxed it for up to 12 steps, towards 0.12 eV/Å. Atoms tagged 0 stayed where the potentials put them, and those tagged 2 moved as one body. The undoped stacks' and crystalline oxides' values were calculated beforehand in the DFT code, with the same PAW files. A threshold shift is the vacuum step of a blank, which is the same stack with a layer of HfO₂, less this stack's.", "check_against_measurements": "This method missed its check: for six elements, differences between mean shifts were 0.32 V off, where 0.25 was allowed and predicting no change gives 0.44. That supports a large change's direction, and not its size. The other quantities are unchecked. No measured shift was compared for B. No measured shift was compared for Lu.", "limits": "There is no silicon channel, gate metal or fixed charge, and the layer was put at the interface by hand. The potentials have no explicit long-range electrostatics. PET-MAD's energies favour large dipoles more than r²SCAN's do, so it probably exaggerates differences between layers. The slab's free faces can set its gap. The melt's height is fixed by an assumed volume for each oxide, which the added thickness mostly repeats.", "note": "This is one small glass. Its step scatters from glass to glass by 0.6 to 1.2 V, depending on the layer, so only the mean of many is a prediction. A state's shares are as the DFT code divides it among the atoms, and another division would give other shares.", "zero_of_the_shifts": "The blank only adds HfO₂ to HfO₂, which should shift nothing, yet its vacuum step lies 0.26 ± 0.05 V from that of the stack with no layer, for an unknown cause. So the zero of these shifts is unsure by about that much, and those from the blank were mostly more negative than the measured ones. This layer's mean shift is negative from the blank and positive from the stack with no layer, so the calculation doesn't show which way it moves a threshold.", "threshold_shift_of_all_cells_V": {"mean": -0.141, "standard_error": 0.079, "cells": 125, "mean_from_the_stack_with_no_layer": 0.133}, "r2SCAN": {"vacuum_step_hafnia_less_silica_eV": -0.417, "slab_gap_eV": 4.163, "highest_filled_state_shares": {"O": 0.95, "Si": 0.0, "Hf": 0.05, "B": 0.0, "Lu": 0.0}, "lowest_empty_state_shares": {"O": 0.38, "Si": 0.0, "Hf": 0.58, "B": 0.02, "Lu": 0.02}, "threshold_shift_V": -0.551, "largest_force_left_eV_per_angstrom": 0.08, "dopants": {"B": {"effective_coordination_number": 2.97, "oxygen_bond_angstrom": 1.374, "share_of_its_oxygens_on_Si": 0.17, "share_of_its_oxygens_on_Hf": 0.5}, "Lu": {"effective_coordination_number": 5.24, "oxygen_bond_angstrom": 2.231, "share_of_its_oxygens_on_Si": 0.22, "share_of_its_oxygens_on_Hf": 0.67}}, "Si_O_Si_bridges": 44, "oxygens_on_one_Si": 8, "O_O_bonds": 0}, "structure_from_the_learned_potentials": {"cell_angstrom": [10.5, 10.5, 29.0], "elements": "O O O Si O O Si O O Si Si Si O O Si Si O Si O Si O Si Si Si O O Si O Si O O O Si Si O O Si O O Si O O Si O O O O O O O O O O Si O Si Si O O Si O O O O O O O O Si O O O O Hf Hf O O O O O O O O Hf Hf O O Hf O O O Hf O O O O Hf Hf O O O O Hf O Hf O O O Hf O Hf Hf O O O O O Hf Hf Hf O O O Hf Hf O O Hf O Hf O O O Hf O Hf O O O O Hf O Hf O O B B O B O O O B Lu O O O O O Lu O Lu O Lu", "tags": "01101111001111000100001000001101110101111011110100001100111001111000101021211221222121121211111111222211122221221211122112212211122222112112221111111111111111111111", "positions_angstrom": [[9.99, 1.163, 5.421], [7.285, 1.236, 11.068], [3.522, 2.522, 15.495], [6.334, 0.602, 7.21], [10.258, 8.179, 9.339], [6.316, 7.476, 12.305], [8.42, 4.516, 13.66], [0.441, 9.407, 11.396], [8.33, 4.993, 7.913], [7.31, 4.896, 9.177], [0.253, 1.578, 9.238], [3.652, 7.645, 9.305], [8.302, 9.314, 10.652], [0.819, 2.774, 10.153], [10.016, 8.405, 7.801], [2.273, 7.023, 7.031], [2.165, 5.665, 6.133], [6.594, 7.21, 13.916], [5.89, 4.426, 8.497], [10.462, 2.546, 6.21], [2.137, 4.033, 8.202], [7.879, 7.685, 5.987], [4.274, 3.804, 11.668], [8.198, 4.75, 6.296], [9.816, 9.944, 7.3], [5.176, 10.099, 6.658], [4.969, 8.501, 6.88], [7.59, 0.715, 6.192], [7.1, 2.836, 11.298], [6.833, 6.103, 10.157], [8.616, 7.689, 7.425], [5.508, 3.005, 11.034], [0.2, 5.828, 11.869], [9.717, 8.502, 10.818], [2.608, 6.528, 8.556], [7.87, 3.709, 10.146], [9.007, 10.452, 5.975], [3.762, 3.018, 12.973], [3.082, 4.074, 10.636], [7.927, 0.248, 9.944], [2.766, 10.286, 11.82], [3.49, 7.952, 6.436], [5.691, 6.452, 11.253], [9.666, 7.104, 11.611], [9.33, 0.97, 9.648], [2.603, 0.768, 13.944], [8.546, 9.016, 5.224], [9.758, 4.814, 12.764], [6.987, 0.029, 8.576], [0.841, 7.789, 7.08], [8.214, 6.169, 5.454], [1.482, 3.083, 5.849], [4.321, 7.071, 10.645], [3.846, 1.821, 14.065], [6.249, 7.796, 6.142], [5.566, 3.624, 7.098], [1.684, 4.1, 9.79], [8.682, 3.892, 15.145], [1.386, 0.428, 9.443], [2.477, 4.132, 6.617], [10.492, 2.224, 7.792], [7.541, 3.431, 12.75], [6.348, 1.603, 16.528], [2.638, 8.799, 9.736], [4.934, 5.255, 12.135], [5.664, 2.043, 7.411], [4.088, 3.887, 6.47], [4.992, 8.235, 8.469], [1.79, 9.865, 10.597], [6.736, 4.058, 6.05], [0.693, 5.261, 10.387], [9.41, 3.754, 5.866], [3.605, 0.402, 21.762], [8.474, 2.237, 16.597], [2.193, 5.658, 22.247], [10.29, 6.61, 15.593], [10.225, 6.316, 18.82], [8.814, 2.16, 23.727], [8.816, 9.156, 23.728], [7.643, 5.661, 20.127], [1.078, 0.409, 21.962], [6.329, 3.91, 21.962], [0.756, 9.159, 23.774], [4.222, 7.176, 19.654], [10.109, 0.408, 23.354], [10.2, 3.154, 17.505], [5.215, 0.935, 14.028], [2.194, 9.158, 22.248], [8.33, 0.69, 15.076], [8.814, 5.66, 23.73], [8.534, 0.74, 17.884], [6.835, 3.86, 19.457], [8.106, 7.039, 17.498], [4.977, 8.914, 20.148], [5.161, 6.959, 14.585], [5.064, 5.354, 19.699], [1.182, 7.761, 18.896], [4.413, 1.824, 17.25], [8.857, 7.403, 21.77], [3.564, 9.156, 23.72], [8.857, 0.404, 21.771], [0.755, 2.159, 23.775], [5.91, 9.76, 18.74], [7.255, 9.145, 16.994], [1.381, 2.766, 16.538], [6.33, 0.411, 21.962], [3.604, 3.906, 21.764], [1.076, 3.908, 21.959], [4.857, 7.408, 23.349], [2.461, 5.871, 19.959], [7.445, 9.16, 22.255], [2.192, 2.16, 22.247], [5.125, 3.098, 18.696], [6.003, 2.159, 23.776], [2.176, 9.108, 20.106], [2.935, 8.957, 13.861], [7.592, 9.234, 19.926], [4.857, 0.408, 23.348], [10.109, 3.908, 23.353], [6.353, 10.384, 15.306], [10.037, 8.848, 19.584], [1.079, 7.408, 21.961], [6.33, 7.41, 21.964], [3.453, 4.05, 19.583], [4.857, 3.908, 23.348], [6.004, 5.658, 23.776], [4.469, 0.628, 18.894], [2.382, 0.518, 19.39], [0.462, 0.91, 19.299], [7.444, 2.16, 22.254], [3.562, 2.157, 23.718], [3.564, 5.66, 23.719], [0.757, 5.657, 23.774], [10.109, 7.408, 23.353], [7.591, 2.117, 20.122], [8.668, 7.327, 19.65], [3.606, 7.404, 21.763], [4.749, 10.027, 16.512], [2.411, 0.856, 17.32], [8.854, 3.907, 21.771], [7.444, 5.659, 22.256], [6.004, 9.161, 23.775], [9.188, 0.321, 19.665], [2.789, 3.437, 17.793], [10.3, 9.855, 14.7], [6.996, 7.854, 17.434], [2.735, 10.122, 13.187], [2.196, 6.836, 15.4], [1.078, 6.064, 15.557], [7.733, 3.894, 17.716], [1.54, 6.202, 12.65], [7.617, 5.922, 13.956], [9.753, 0.534, 14.982], [3.274, 6.87, 13.571], [3.094, 7.745, 18.045], [5.853, 7.686, 18.136], [0.767, 8.673, 17.176], [2.539, 2.319, 20.197], [7.3, 8.559, 14.536], [2.709, 8.968, 16.225], [10.396, 1.63, 15.502], [9.382, 8.496, 15.959], [1.089, 4.711, 15.877], [9.472, 5.123, 17.022]]}, "structure_after_r2SCAN": {"cell_angstrom": [10.5, 10.5, 29.0], "elements": "O O O Si O O Si O O Si Si Si O O Si Si O Si O Si O Si Si Si O O Si O Si O O O Si Si O O Si O O Si O O Si O O O O O O O O O O Si O Si Si O O Si O O O O O O O O Si O O O O Hf Hf O O O O O O O O Hf Hf O O Hf O O O Hf O O O O Hf Hf O O O O Hf O Hf O O O Hf O Hf Hf O O O O O Hf Hf Hf O O O Hf Hf O O Hf O Hf O O O Hf O Hf O O O O Hf O Hf O O B B O B O O O B Lu O O O O O Lu O Lu O Lu", "tags": "01101111001111000100001000001101110101111011110100001100111001111000101021211221222121121211111111222211122221221211122112212211122222112112221111111111111111111111", "positions_angstrom": [[9.99, 1.163, 5.421], [7.283, 1.252, 11.046], [3.643, 2.623, 15.316], [6.334, 0.602, 7.21], [10.267, 8.195, 9.336], [6.263, 7.576, 12.213], [8.447, 4.587, 13.531], [0.492, 9.491, 11.342], [8.33, 4.993, 7.913], [7.31, 4.896, 9.177], [0.256, 1.624, 9.249], [3.64, 7.659, 9.288], [8.335, 9.344, 10.655], [0.806, 2.831, 10.162], [10.016, 8.405, 7.801], [2.273, 7.023, 7.031], [2.165, 5.665, 6.133], [6.658, 7.307, 13.802], [5.89, 4.426, 8.497], [10.462, 2.546, 6.21], [2.137, 4.033, 8.202], [7.879, 7.685, 5.987], [4.29, 3.846, 11.579], [8.198, 4.75, 6.296], [9.816, 9.944, 7.3], [5.176, 10.099, 6.658], [4.969, 8.501, 6.88], [7.59, 0.715, 6.192], [7.104, 2.851, 11.264], [6.842, 6.118, 10.136], [8.616, 7.689, 7.425], [5.523, 3.045, 10.955], [0.249, 5.876, 11.825], [9.764, 8.561, 10.818], [2.608, 6.528, 8.556], [7.892, 3.707, 10.114], [9.007, 10.452, 5.975], [3.716, 3.023, 12.819], [3.105, 4.156, 10.558], [7.938, 0.263, 9.938], [2.833, 10.401, 11.709], [3.49, 7.952, 6.436], [5.686, 6.488, 11.207], [9.746, 7.184, 11.641], [9.346, 0.986, 9.647], [2.725, 0.757, 13.894], [8.546, 9.016, 5.224], [9.783, 4.828, 12.63], [6.987, 0.029, 8.576], [0.841, 7.789, 7.08], [8.214, 6.169, 5.454], [1.482, 3.083, 5.849], [4.292, 7.071, 10.622], [3.932, 1.862, 13.924], [6.249, 7.796, 6.142], [5.566, 3.624, 7.098], [1.68, 4.148, 9.774], [8.748, 4.014, 15.014], [1.421, 0.501, 9.386], [2.477, 4.132, 6.617], [10.492, 2.224, 7.792], [7.538, 3.468, 12.701], [6.465, 1.737, 16.325], [2.639, 8.837, 9.673], [4.965, 5.275, 12.098], [5.664, 2.043, 7.411], [4.088, 3.887, 6.47], [4.992, 8.235, 8.469], [1.832, 9.937, 10.531], [6.736, 4.058, 6.05], [0.706, 5.336, 10.323], [9.41, 3.754, 5.866], [3.735, 0.548, 21.537], [8.578, 2.352, 16.423], [2.323, 5.804, 22.022], [10.379, 6.7, 15.385], [10.329, 6.466, 18.603], [8.943, 2.306, 23.502], [8.945, 9.302, 23.503], [7.766, 5.813, 19.905], [1.208, 0.555, 21.737], [6.459, 4.056, 21.737], [0.886, 9.305, 23.549], [4.332, 7.329, 19.429], [10.239, 0.554, 23.129], [10.308, 3.261, 17.33], [5.323, 1.031, 13.822], [2.324, 9.304, 22.022], [8.44, 0.82, 14.866], [8.944, 5.806, 23.504], [8.657, 0.828, 17.671], [6.946, 4.014, 19.272], [8.203, 7.157, 17.267], [5.1, 9.056, 19.932], [5.264, 7.049, 14.54], [5.175, 5.51, 19.488], [1.293, 7.902, 18.678], [4.543, 1.98, 17.074], [8.987, 7.549, 21.545], [3.694, 9.302, 23.495], [8.987, 0.55, 21.546], [0.885, 2.305, 23.55], [6.03, 9.895, 18.531], [7.363, 9.271, 16.781], [1.473, 2.861, 16.361], [6.46, 0.557, 21.737], [3.734, 4.052, 21.539], [1.206, 4.054, 21.734], [4.987, 7.554, 23.124], [2.572, 6.036, 19.709], [7.575, 9.306, 22.03], [2.322, 2.306, 22.022], [5.237, 3.238, 18.53], [6.133, 2.305, 23.55], [2.293, 9.244, 19.888], [3.05, 8.97, 13.672], [7.715, 9.377, 19.713], [4.986, 0.554, 23.122], [10.239, 4.054, 23.128], [6.48, 10.508, 15.12], [10.163, 8.986, 19.381], [1.208, 7.554, 21.736], [6.46, 7.556, 21.739], [3.566, 4.196, 19.366], [4.987, 4.054, 23.123], [6.134, 5.804, 23.551], [4.604, 0.772, 18.692], [2.522, 0.653, 19.203], [0.599, 1.051, 19.072], [7.574, 2.306, 22.029], [3.692, 2.303, 23.493], [3.694, 5.806, 23.494], [0.887, 5.803, 23.549], [10.239, 7.554, 23.128], [7.715, 2.262, 19.899], [8.776, 7.481, 19.43], [3.736, 7.55, 21.538], [4.877, 10.166, 16.318], [2.54, 0.949, 17.12], [8.984, 4.053, 21.546], [7.574, 5.805, 22.031], [6.133, 9.307, 23.55], [9.334, 0.458, 19.453], [2.912, 3.541, 17.587], [10.402, 9.981, 14.469], [7.098, 7.979, 17.218], [2.84, 10.159, 13.064], [2.288, 6.92, 15.275], [1.165, 6.153, 15.38], [7.852, 4.011, 17.543], [1.604, 6.195, 12.6], [7.648, 5.999, 13.753], [9.856, 0.658, 14.773], [3.386, 6.871, 13.484], [3.207, 7.949, 17.821], [5.959, 7.813, 17.924], [0.851, 8.805, 16.954], [2.66, 2.463, 19.977], [7.408, 8.656, 14.34], [2.809, 9.172, 16.038], [10.512, 1.753, 15.292], [9.506, 8.606, 15.745], [1.177, 4.797, 15.687], [9.571, 5.234, 16.862]]}, "run_times": ["melt and quench of 2 cells with the learned potential PET-MAD, 64 runs (164 atoms): 3,859 to 5,714 s each on 4 vCPUs (AMD EPYC, Intel Xeon).", "r²SCAN relaxation, 127 runs (164 atoms): 118 to 786 s each on 16 vCPUs (AMD EPYC, Intel Xeon).", "HSE06 single point, 4 runs (164 atoms): 453 to 815 s each on 16 vCPUs (AMD EPYC, Intel Xeon)."]}